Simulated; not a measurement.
{"formula": "SrFeNiAs2", "space_group": "I-4m2", "property": "band gap", "method": {"name": "HSE06, without phonons or spin–orbit coupling", "program": "dft", "known_error": "In our tests HSE06 closed several narrow gaps, of up to 0.3 eV, and an optical one of 0.75 eV. A zero can also be false where the real crystal has a lower symmetry."}, "notes": ["The run keeps the crystal's symmetry, so it could miss a gap that needs orbitals or charges to order.", "The remaining notes are on the crystal's structure and ground state.", "r²SCAN can give a metal moments that are too large, or that the real one lacks, and can choose the wrong order."], "structure": {"cell": {"a": 4.017, "c": 11.758}, "sites": [["Sr", "2a", 0, 0, 0], ["Fe", "2c", 0, 0.5, 0.25], ["Ni", "2d", 0, 0.5, 0.75], ["As", "4e", 0, 0, 0.3563]], "relaxed_in": "r²SCAN", "starting_structure": "a calculated one from the Open Quantum Materials Database"}, "values": {"band_gap_eV": 0.0}, "ground_state": {"method": "r²SCAN", "program": "dft", "energy_above_hull_meV_per_atom": 0, "band_gap_eV": 0.0, "magnetic_order": "antiferromagnetic"}, "notes_on_the_results": {"notes": ["The bands touch, cross or nearly do, so any gap is under 0.05 eV.", "The band edges aren't followed once the gap has closed, so how far the bands overlap or have crossed is unknown."]}, "run_times": {"this_property": ["HSE06 single point with band energies (10 atoms, 90 k-points, bands at 10 k-points, spin-polarised): 2.2 min on 16 vCPUs (AMD EPYC).", "HSE06 single point (10 atoms, 90 k-points, spin-polarised): 16 min on 16 vCPUs (AMD EPYC).", "Together these used 4.9 vCPU-hours."]}}